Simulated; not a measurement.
{"formula": "C4H8MnN2O6", "space_group": "C2/c", "property": "Bader charges", "method": {"name": "r²SCAN+U+rVV10 (U = 1.7 eV on Mn), with Bader's analysis of the density", "program": "our DFT code", "known_error": "In our tests on over 100 crystals, our DFT code's and VASP's mean charges of an element differed by 0.01 e in the median, and by about 0.3 e at most, in perchlorates, where our DFT code's match a calculation with all the electrons."}, "notes": ["Sites are numbered by element in the order of the structure's list, and are given only where an element's atoms differ by 0.05 e or more.", "A Bader charge is not an oxidation state: in a salt it's usually smaller, and in an alloy it also counts how the atoms share the space.", "Our own script averages the atoms' charges, and gives any maximum of the density on a bond between two like atoms of a non-metal or metalloid to those atoms.", "The remaining notes are on the crystal's structure and ground state.", "In our tests on oxides of divalent Mn or Ni, the gap in r²SCAN with a U was mostly too narrow, by up to 1.8 eV.", "r²SCAN+U+rVV10 can choose the wrong magnetic order, or give one to a crystal that really has none."], "caution": "The crystal's structure or ground state is in some doubt; see the notes after the results.", "values": {"mean_charges_e": {"N": -1.36, "H": 0.3, "Mn": 1.61, "C": 1.63, "O": -1.3}, "charges_of_unlike_sites_e": {"H1": 0.14, "H2": 0.07, "H3": 0.5, "H4": 0.52, "H5": 0.06, "C1": 1.35, "C2": 1.71, "C3": 1.72}, "mean_basin_volumes_Å3": {"N": 17.5, "H": 4.3, "Mn": 10.1, "C": 6.1, "O": 16.4}}, "structure": {"cell": {"a": 12.72, "b": 8.755, "c": 8.089, "beta": 115}, "sites": [["N", "8f", 0.0704, 0.2085, 0.3978], ["H", "4e", 0, 0.4031, 0.25], ["H", "4e", 0, 0.6897, 0.25], ["H", "8f", 0.076, 0.0917, 0.3972], ["H", "8f", 0.1215, 0.2693, 0.512], ["H", "8f", 0.2476, 0.0671, 0.6738], ["Mn", "4c", 0.25, 0.25, 0], ["C", "4e", 0, 0.279, 0.25], ["C", "4e", 0, 0.8156, 0.25], ["C", "8f", 0.2092, 0.4928, 0.7062], ["O", "8f", 0.09, 0.1176, 0.86], ["O", "8f", 0.1639, 0.4461, 0.0517], ["O", "8f", 0.2078, 0.3513, 0.7343]], "relaxed_in": "r²SCAN+U+rVV10 (U = 1.7 eV on Mn)", "starting_structure": "a measured one from the Crystallography Open Database"}, "ground_state": {"method": "r²SCAN+U+rVV10", "program": "our DFT code", "energy_above_hull_meV_per_atom": 125, "magnetic_order": "antiferromagnetic"}, "notes_on_the_results": {"notes": ["The remaining notes are on the crystal's structure and ground state.", "Its volume ends 6% smaller than in the measured structure from which it began.", "In rougher runs, whose k-points may differ, another magnetic order has nearly the lowest one's energy, and a gap in r²SCAN+U+rVV10 that is about 0.3 eV narrower."]}, "run_times": {"this_property": ["Our DFT code, r²SCAN+U+rVV10 single point with Bader charges (42 atoms, 105 k-points, spin-polarised): 83 s on 16 vCPUs (AMD EPYC)."]}}